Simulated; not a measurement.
{"formula": "NaCoPaO4", "space_group": "Imma", "property": "orbital make-up of the electronic states", "method": {"name": "r²SCAN+U (U = 2.3 eV on Co), with Löwdin's projections of the states", "program": "our DFT code", "known_error": "In our tests on eleven compounds of Cr to Ni, VASP's U, which acts on other orbitals than our DFT code's, gave the d states 1 to 9 points more of the valence edge, in one made the lowest empty state another band's, and moved the d states' centre up by up to 0.4 eV and the anion's p down by up to 0.6 in the five where those were compared, while another choice of orbitals often changes a share by 10 to 60% of itself."}, "notes": ["Our DFT code projects the states on free atoms' orbitals, made orthogonal by Löwdin's method, and our own script averages over energy, so counts and shares are approximate.", "A shell's centre is the mean energy of the middle 80% of its filled states, over all its element's atoms, and its marks are the means around their 10% and 90% points. Its count includes its share of the bonds, so a formally empty shell has one too.", "What a shell has below the lowest energy that is counted, as in the 2s bands of N, O and F, is left out, so its count can be short.", "Energies are from the valence-band top, and states are counted down to −12 eV. A shell may have gaps between its marks, so its centre is a mean and needn't be a level. Weight in a distant band can pull a mark far out, and the centre too.", "The U lowers the filled states of the shell that it acts on and raises the empty ones, so these figures depend on its size.", "In reality the 5f states of Pa are much changed by spin–orbit coupling and by correlation, which are left out, so their figures are only a rough guide.", "The shares of the highest filled and the lowest empty state are means over any states that are degenerate with them. Those within 0.3 eV can differ, since a flatter band nearby can outweigh that state.", "The rest of the states lies in shells that aren't named, such as most elements' outer s, or in no orbital, as between the atoms. Most metals' empty p shells aren't projected on, so their neighbours' counts and shares take in part of that weight.", "The d shell of Pa is wide enough to take in part of the neighbours' states, so its weight in the filled states can be too high.", "The remaining notes are on the crystal's structure and ground state.", "Few compounds of Pa have been made, so a missing competing phase is likelier than usual.", "In our tests on oxides, the gap in r²SCAN with a U missed measured ones by 0.5 eV on average, and was about as often too wide as too narrow.", "With spin–orbit coupling a gap in r²SCAN+U is usually too narrow, so it needn't be nearer the real one than the gap without.", "r²SCAN+U can choose the wrong magnetic order, or give one to a crystal that really has none."], "caution": "The crystal's structure or ground state is in some doubt; see the notes after the results.", "structure": {"cell": {"a": 6.317, "b": 7.135, "c": 8.78}, "sites": [["Na", "4e", 0, 0.25, 0.6424], ["Co", "4c", 0.25, 0.25, 0.25], ["Pa", "4a", 0, 0, 0], ["O", "8h", 0, 0.0465, 0.2373], ["O", "8i", 0.2108, 0.25, 0.999]], "relaxed_in": "r²SCAN+U (U = 2.3 eV on Co)", "starting_structure": "a calculated one from the Alexandria database"}, "values": {"filled_shells": {"Co 3d": {"electrons_per_atom": 7.2, "centre_eV": -2.61, "lower_mark_eV": -4.7, "upper_mark_eV": -0.2}, "Pa 6d": {"electrons_per_atom": 1.6, "centre_eV": -3.58, "lower_mark_eV": -4.9, "upper_mark_eV": -1.6}, "Pa 5f": {"electrons_per_atom": 1.5, "centre_eV": -1.96, "lower_mark_eV": -3.7, "upper_mark_eV": -0.4}, "O 2p": {"electrons_per_atom": 4.8, "centre_eV": -2.45, "lower_mark_eV": -4.3, "upper_mark_eV": -0.7}}, "shares_within_0.3_eV_of_the_valence_band_top_percent": {"O 2p": 45, "Co 3d": 44, "Pa 5f": 6, "Pa 6d": 1, "the rest": 4}, "shares_within_0.3_eV_of_the_conduction_band_bottom_percent": {"Pa 5f": 84, "Co 3d": 13, "O 2p": 1, "the rest": 1}, "shares_of_the_highest_filled_state_percent": {"Co 3d": 45, "O 2p": 45, "Pa 5f": 6, "the rest": 5}, "shares_of_the_lowest_empty_state_percent": {"Pa 5f": 85, "Co 3d": 14, "the rest": 1}}, "ground_state": {"method": "r²SCAN+U", "program": "our DFT code", "energy_above_hull_meV_per_atom": 95, "magnetic_order": "antiferromagnetic"}, "notes_on_the_results": {"notes": ["The remaining notes are on the crystal's structure and ground state.", "The electrons with a U may settle in several states, and this is the lowest that a search found in this cell."]}, "run_times": {"this_property": ["Our DFT code, r²SCAN+U single point with density of states (28 atoms, 48 k-points, 504-point k-mesh for the density of states, spin-polarised): 77 s on 16 vCPUs (Intel Xeon)."]}}